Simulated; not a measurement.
{"formula": "Ba6AsP2Cl3", "space_group": "C2/m", "property": "spin–orbit splittings at the band edges", "method": {"name": "r²SCAN with spin–orbit coupling", "program": "dft", "known_error": "In our tests on 11 semiconductors with no atom heavier than tellurium, r²SCAN's split-off energies were typically 5% under the measured ones (in Carrier and Wei, arXiv:cond-mat/0403409), while its gaps are usually too narrow, and its spin splittings have had only one test against measurement (Sakano et al., arXiv:1205.3005)."}, "notes": ["The bands, and so the gap, were made self-consistent with spin–orbit coupling, with no atom moved.", "The crystal has an inversion, which with time reversal keeps every level twofold, so no band's spins are split.", "Coordinates of k are in the reciprocal axes of the conventional cell.", "The remaining notes are on the crystal's structure and ground state.", "The gap in r²SCAN+rVV10 is typically 20 to 30% too narrow, by our tests."], "values": {"r²SCAN_gap_without_the_coupling_eV": 1.35, "r²SCAN_gap_with_the_coupling_eV": 1.33, "valence_top_at": "near k = (0.67, 0, −0.33)", "conduction_bottom_at": "zone-boundary point k = (0.5, 0.5, −0.5)", "valence_spin_splitting_meV": 0, "valence_spin_splitting_coefficient_α_eV_Å": 0, "conduction_spin_splitting_meV": 0, "conduction_spin_splitting_coefficient_α_eV_Å": 0}, "structure": {"cell": {"a": 8.091, "b": 14.015, "c": 7.914, "beta": 109.93}, "sites": [["Ba", "4i", 0.2615, 0, 0.7714], ["Ba", "8j", 0.2448, 0.1688, 0.2279], ["As", "2a", 0, 0, 0], ["P", "4g", 0, 0.3334, 0], ["Cl", "2d", 0, 0.5, 0.5], ["Cl", "4h", 0, 0.1664, 0.5]], "relaxed_in": "r²SCAN+rVV10", "starting_structure": "a calculated one from the Alexandria database"}, "ground_state": {"method": "r²SCAN+rVV10", "program": "dft", "energy_above_hull_meV_per_atom": 0, "magnetic_order": "none"}, "notes_on_the_results": {"notes": ["Without the coupling, neither edge is a threefold level that lies clear of the other bands, so no split-off energy is given."]}, "run_times": {"this_property": ["r²SCAN single point, 2 runs (12 atoms): 27 s (3×3×3 k-mesh) and 65 s (96 k-points) on 4 vCPUs (Intel Xeon).", "r²SCAN single point with band energies, 2 runs (12 atoms, 3×3×3 k-mesh): 6 s (bands at 52 k-points) and 8 s (bands at 80 k-points) on 16 vCPUs (AMD EPYC).", "r²SCAN single point with band energies (12 atoms, 3×3×3 k-mesh, bands at 15 k-points): 20 s on 4 vCPUs (Intel Xeon).", "r²SCAN+SOC single point with band energies (12 atoms, 3×3×3 k-mesh, with a search for the band edges over many further k-points): 18 s on 16 vCPUs (AMD EPYC).", "Together these used 16 vCPU-minutes."]}}